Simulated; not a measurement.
{"formula": "BaZrS3", "space_group": "Pnma", "property": "the gap and the moments in a hybrid functional", "method": {"name": "a hybrid functional, starting from the crystal as relaxed in r²SCAN+rVV10", "program": "dft", "settings": {"hybrid": "B3LYP"}, "run_in": "B3LYP", "as_run": ["The DFT code calculated the crystal as relaxed in r²SCAN+rVV10, with no atom moved, in B3LYP, which has 20% exact exchange at every range, with parameters fitted to molecules."], "in_general": "Bands and any moments are made self-consistent in the hybrid from the ground state's magnetic order, with atoms held and without spin–orbit coupling. The less a crystal screens, the more exact exchange it needs. In our tests against 125 nonmagnetic solids' measured gaps, HSE06 was mostly nearer where PBE0 gave under 5 eV, which averaged 0.5 too wide. PBE0 was nearer above. Beyond 6.5 eV both fell short. The DFT code gives the levels and the moments, and our own scripts find the band edges among them."}, "notes": ["The DFT code calculated the crystal as relaxed in r²SCAN+rVV10, with no atom moved, in B3LYP, which has 20% exact exchange at every range, with parameters fitted to molecules."], "values": {"band_gap_by_B3LYP_in_eV": 2.22}, "structure": {"cell": {"a": 7.098, "b": 9.993, "c": 7.011}, "sites": [["Ba", "4c", 0.0467, 0.25, 0.4902], ["Zr", "4a", 0, 0, 0], ["S", "4c", 0.4951, 0.25, 0.5633], ["S", "8d", 0.2105, 0.533, 0.7105]], "relaxed_in": "r²SCAN+rVV10", "starting_structure": "a calculated one from the Materials Project"}, "notes_on_the_results": {"notes": ["Band gap (B3LYP): 2.22 eV, direct, at Γ. r²SCAN+rVV10's own gap is 1.33 eV, and direct."]}, "run_times": {"this_calculation": ["B3LYP single point with band energies (20 atoms, 32 k-points, bands at 4 k-points): 27 s on 32 vCPUs (AMD EPYC)."]}}